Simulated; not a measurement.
{"material": "amorphous Sr₀.₈Dy₀.₂O₁.₁ on GaN", "family": "amorphous insulators on GaN and silicon carbide", "design": {"channel": "GaN", "host": "Sr", "guest": "Dy", "share": 0.2, "nitrogen": 0}, "what": "one cell of amorphous Sr₀.₈Dy₀.₂O₁.₁", "formula": "Dy10Sr40O55", "method": "Quenched from the melt with the learned potential PET-MAD, which also gave the vibrations, and relaxed with its cell in r²SCAN (our DFT code). The gap with vibrations is from one snapshot, so its difference from the gap at rest is noisy. A gap is at Γ. It passes over one filled level for every 20 anions, and up to as many empty ones that are spread over fewer than ten atoms. Our DFT code is version 0.2.0, and VASP is version 6.6.1, in our patched build r10. PET-MAD gives forces in two ways, as the gradient of its energy and by a quicker direct prediction, which needn't agree with it. This cell was quenched with the gradient, and the glasses in the method's own check against measurements with the direct forces. The optical permittivity is from r²SCAN in VASP.", "check_against_measurements": {"summary": "Barriers for holes were compared with 18 photoemission values from three groups, mostly of simple oxides on GaN. A change of insulator within one group's values was 0.63 eV off, against 1.03 eV for predicting no change, but among the metal oxides alone it was hardly better than predicting no change. Barriers for electrons failed the same check (1.6 eV off, no better than no change), and oxynitrides, the interface's own dipole and the other properties are unchecked.", "properties": {"barrier for holes": {"bar": "missed, with an error in a change of 0.63 eV, where 0.5 was allowed and predicting no change gives 1.03", "least_change_taken_as_resolved": "0.65 eV"}}, "failed": {"barrier for electrons": "an error in a change of 1.63 eV, against a bar of 0.50 and 1.60 for predicting no change"}}, "known_limit": "Against 12 measured cases on GaN and SiC, ten of this method's conduction edges were within about 0.8 eV, as often high as low. MgO's was about 3 eV too low, and that of an oxide of Al and Ti 1.5 eV too high. So a change in the barrier for electrons between insulators was no better than predicting none. Where our DFT code holds a lanthanide's 4f shell in the core, it uses pslibrary's PAW files with an added f projector. That projector was set by agreement with VASP, so a repeat in VASP isn't wholly independent.", "caveats": ["The learned potential treated Dy as Y. DFT has Dy with its 4f shell in the core, so the edges leave out any 4f levels.", "By our own rule, a cell is partly crystallised if its cations' strongest Bragg peak is over half a perfect crystal's. Glassy ones have 0.15 to 0.4 of it, and some lie between.", "The hybrid's gaps of these glasses can miss those of real films by about 2 eV either way. Silica's is 9.9 eV against a measured 8.9 (Afanas'ev and Stesmans, 2000), and MgO's barriers on GaN are 2.3 eV for holes and 0.1 for electrons, against a measured 1.2 and 2.8 (Supardan and colleagues, 2019)."], "quench_ps": 13.8, "partly_crystallised": false, "density_g_cm3": 5.021, "optical_permittivity_zz": 3.388, "gap_ev": {"r2scan": 2.837, "hse06": 3.789, "dielectric_dependent_pbe0": 4.888, "dielectric_dependent_pbe0_with_vibrations": 4.373}, "cations": {"Dy": {"anions_around": 4.9, "median_bond_angstrom": 2.217}, "Sr": {"anions_around": 5.325, "median_bond_angstrom": 2.522}}, "largest_force_left_ev_angstrom": 0.044, "structure_from_learned_potential": {"lattice_angstrom": [[12.644, 0.0, 0.0], [0.0, 12.644, 0.0], [0.0, 0.0, 12.644]], "sites_fractional": [["Sr", 0.8614, 0.5908, 0.1283], ["O", 0.3758, 0.5789, 0.8811], ["Sr", 0.1192, 0.7058, 0.185], ["Sr", 0.68, 0.8436, 0.3775], ["Dy", 0.2402, 0.8445, 0.7153], ["Sr", 0.0274, 0.9054, 0.0138], ["O", 0.2947, 0.7522, 0.5871], ["Sr", 0.4208, 0.4065, 0.8308], ["Sr", 0.1327, 0.4319, 0.158], ["Sr", 0.1808, 0.9819, 0.2419], ["Sr", 0.6264, 0.3022, 0.6212], ["Sr", 0.3463, 0.552, 0.3483], ["O", 0.1125, 0.9095, 0.6257], ["O", 0.828, 0.2496, 0.6219], ["O", 0.992, 0.7177, 0.0106], ["O", 0.4663, 0.5774, 0.5055], ["O", 0.7128, 0.6979, 0.5024], ["Sr", 0.152, 0.7125, 0.4716], ["O", 0.9956, 0.824, 0.4005], ["O", 0.2353, 0.1433, 0.1477], ["Sr", 0.8169, 0.9487, 0.1675], ["Sr", 0.3242, 0.1803, 0.7263], ["O", 0.2392, 0.5741, 0.1009], ["Dy", 0.6007, 0.572, 0.6087], ["Dy", 0.948, 0.984, 0.3869], ["Sr", 0.0366, 0.208, 0.2547], ["Sr", 0.8731, 0.6657, 0.3686], ["O", 0.0187, 0.303, 0.0908], ["O", 0.7764, 0.0091, 0.3494], ["O", 0.0515, 0.368, 0.5847], ["O", 0.7298, 0.2419, 0.2003], ["O", 0.1992, 0.3385, 0.324], ["Sr", 0.0514, 0.466, 0.4092], ["O", 0.9449, 0.2997, 0.3953], ["Dy", 0.228, 0.3409, 0.5244], ["O", 0.4658, 0.2309, 0.2164], ["Sr", 0.5055, 0.7251, 0.8705], ["Sr", 0.3195, 0.5768, 0.6502], ["Dy", 0.7688, 0.8274, 0.8998], ["Sr", 0.3933, 0.2221, 0.0343], ["O", 0.7772, 0.7695, 0.2168], ["O", 0.6372, 0.9085, 0.82], ["Dy", 0.4024, 0.5479, 0.0621], ["Dy", 0.8626, 0.2964, 0.783], ["O", 0.5304, 0.7561, 0.3156], ["Sr", 0.9597, 0.8091, 0.5966], ["O", 0.2246, 0.515, 0.4893], ["O", 0.4487, 0.7168, 0.0602], ["Sr", 0.1159, 0.182, 0.982], ["O", 0.3345, 0.2141, 0.4821], ["O", 0.3383, 0.0251, 0.3484], ["O", 0.3505, 0.9945, 0.6547], ["O", 0.2983, 0.3765, 0.6777], ["Sr", 0.4737, 0.0837, 0.5111], ["Sr", 0.0342, 0.0482, 0.7366], ["Sr", 0.2163, 0.038, 0.5157], ["O", 0.0, 0.2183, 0.8311], ["O", 0.2585, 0.7196, 0.3182], ["Sr", 0.7657, 0.3438, 0.3687], ["Sr", 0.6172, 0.1296, 0.2835], ["Sr", 0.4576, 0.7821, 0.5075], ["O", 0.9931, 0.0016, 0.2007], ["O", 0.0163, 0.5618, 0.2475], ["O", 0.4944, 0.5317, 0.213], ["Sr", 0.6618, 0.0928, 0.8999], ["Sr", 0.6108, 0.5757, 0.3691], ["O", 0.739, 0.2609, 0.8868], ["Sr", 0.8797, 0.4799, 0.5977], ["Sr", 0.3838, 0.8108, 0.2154], ["O", 0.4603, 0.0779, 0.9113], ["O", 0.9782, 0.6201, 0.5232], ["Sr", 0.7343, 0.0783, 0.5437], ["O", 0.9165, 0.0291, 0.5571], ["Dy", 0.4825, 0.9805, 0.7672], ["Dy", 0.3232, 0.1991, 0.3014], ["O", 0.5435, 0.1315, 0.6937], ["Sr", 0.7049, 0.4995, 0.8832], ["O", 0.1547, 0.7038, 0.782], ["Sr", 0.5994, 0.3822, 0.1525], ["O", 0.7629, 0.5202, 0.283], ["O", 0.2627, 0.2636, 0.8903], ["O", 0.6996, 0.4547, 0.5224], ["Sr", 0.6206, 0.6823, 0.1405], ["O", 0.5436, 0.7184, 0.682], ["O", 0.5971, 0.9329, 0.5309], ["Sr", 0.8346, 0.2955, 0.0562], ["O", 0.0762, 0.099, 0.4036], ["O", 0.8846, 0.4701, 0.7894], ["O", 0.1454, 0.1788, 0.6333], ["O", 0.815, 0.9694, 0.9809], ["Sr", 0.1266, 0.3475, 0.7652], ["O", 0.4717, 0.3941, 0.0112], ["O", 0.8613, 0.7856, 0.7626], ["Dy", 0.9875, 0.2106, 0.5348], ["O", 0.5804, 0.4585, 0.7359], ["O", 0.2112, 0.8599, 0.0966], ["Sr", 0.3018, 0.9781, 0.9748], ["O", 0.6872, 0.6876, 0.9524], ["O", 0.6264, 0.2025, 0.4522], ["O", 0.7502, 0.4605, 0.0527], ["Sr", 0.982, 0.6496, 0.834], ["O", 0.364, 0.8573, 0.8457], ["Sr", 0.2453, 0.7072, 0.9483], ["Sr", 0.6924, 0.8196, 0.6503], ["O", 0.1349, 0.9996, 0.8908]]}, "structure_after_r2scan": {"lattice_angstrom": [[12.6, -0.36, 0.368], [-0.36, 12.399, -0.381], [0.368, -0.381, 12.754]], "sites_fractional": [["Sr", 0.8836, 0.5865, 0.1229], ["O", 0.3746, 0.5958, 0.8825], ["Sr", 0.1386, 0.7022, 0.2251], ["Sr", 0.7153, 0.8463, 0.3649], ["Dy", 0.2309, 0.8631, 0.7383], ["Sr", 0.0343, 0.8773, 0.0381], ["O", 0.3106, 0.776, 0.6048], ["Sr", 0.4097, 0.4183, 0.831], ["Sr", 0.1282, 0.4221, 0.1328], ["Sr", 0.1883, 0.9799, 0.2567], ["Sr", 0.632, 0.2965, 0.6517], ["Sr", 0.3532, 0.5318, 0.3349], ["O", 0.095, 0.899, 0.6484], ["O", 0.8276, 0.2195, 0.6149], ["O", 0.0243, 0.681, 0.0072], ["O", 0.4882, 0.5629, 0.4759], ["O", 0.712, 0.6903, 0.4919], ["Sr", 0.1762, 0.7178, 0.4916], ["O", 0.0656, 0.8421, 0.3715], ["O", 0.2245, 0.151, 0.165], ["Sr", 0.8377, 0.0626, 0.1328], ["Sr", 0.3271, 0.1669, 0.7816], ["O", 0.2542, 0.5691, 0.114], ["Dy", 0.6063, 0.5657, 0.5904], ["Dy", 0.9479, 0.962, 0.3584], ["Sr", 0.0489, 0.2127, 0.2733], ["Sr", 0.86, 0.602, 0.3752], ["O", 0.9856, 0.2674, 0.1189], ["O", 0.7834, 0.0281, 0.314], ["O", 0.08, 0.361, 0.5835], ["O", 0.689, 0.1762, 0.0953], ["O", 0.214, 0.3601, 0.3007], ["Sr", 0.0807, 0.4657, 0.4061], ["O", 0.9459, 0.3177, 0.4147], ["Dy", 0.2481, 0.3611, 0.5472], ["O", 0.463, 0.2703, 0.2223], ["Sr", 0.5083, 0.7463, 0.8636], ["Sr", 0.3261, 0.6115, 0.6827], ["Dy", 0.765, 0.8492, 0.8823], ["Sr", 0.3667, 0.2693, 0.0536], ["O", 0.7894, 0.7156, 0.2412], ["O", 0.6365, 0.9337, 0.8136], ["Dy", 0.4161, 0.5742, 0.0564], ["Dy", 0.8646, 0.2756, 0.7759], ["O", 0.553, 0.7874, 0.3046], ["Sr", 0.9523, 0.7989, 0.5745], ["O", 0.2452, 0.5281, 0.5058], ["O", 0.4611, 0.7492, 0.0583], ["Sr", 0.0991, 0.1566, 0.0061], ["O", 0.2968, 0.2063, 0.4735], ["O", 0.3841, 0.0401, 0.3083], ["O", 0.3288, 0.0125, 0.659], ["O", 0.2888, 0.3549, 0.7028], ["Sr", 0.4461, 0.0944, 0.5023], ["Sr", 0.9991, 0.0122, 0.7885], ["Sr", 0.1785, 0.0408, 0.5504], ["O", 0.953, 0.1971, 0.8826], ["O", 0.2902, 0.7124, 0.338], ["Sr", 0.7565, 0.3268, 0.3946], ["Sr", 0.576, 0.1262, 0.256], ["Sr", 0.467, 0.7673, 0.494], ["O", 0.0072, 0.0091, 0.1957], ["O", 0.0204, 0.5445, 0.2476], ["O", 0.5103, 0.5582, 0.1918], ["Sr", 0.607, 0.1346, 0.9057], ["Sr", 0.6186, 0.598, 0.3364], ["O", 0.7116, 0.2911, 0.8405], ["Sr", 0.9101, 0.4657, 0.6008], ["Sr", 0.3988, 0.8289, 0.229], ["O", 0.4193, 0.1289, 0.938], ["O", 0.9903, 0.6148, 0.5132], ["Sr", 0.7252, 0.073, 0.5095], ["O", 0.8429, 0.9236, 0.5031], ["Dy", 0.4887, 0.9666, 0.7146], ["Dy", 0.3199, 0.214, 0.2992], ["O", 0.5189, 0.1413, 0.7143], ["Sr", 0.6735, 0.4912, 0.8865], ["O", 0.1693, 0.6973, 0.7857], ["Sr", 0.6101, 0.3942, 0.1459], ["O", 0.7389, 0.4638, 0.2824], ["O", 0.2219, 0.2927, 0.9345], ["O", 0.7324, 0.447, 0.5469], ["Sr", 0.6351, 0.7151, 0.1237], ["O", 0.5419, 0.7154, 0.6707], ["O", 0.5716, 0.9407, 0.556], ["Sr", 0.8347, 0.2981, 0.0262], ["O", 0.0505, 0.0919, 0.4204], ["O", 0.9342, 0.4409, 0.7847], ["O", 0.0726, 0.1546, 0.673], ["O", 0.8731, 0.9448, 0.976], ["Sr", 0.1105, 0.329, 0.7847], ["O", 0.4948, 0.4226, 0.9938], ["O", 0.8645, 0.7967, 0.7511], ["Dy", 0.9889, 0.2133, 0.5392], ["O", 0.5636, 0.463, 0.7243], ["O", 0.2154, 0.8514, 0.1142], ["Sr", 0.3199, 0.9705, 0.9897], ["O", 0.6864, 0.7036, 0.936], ["O", 0.6076, 0.1916, 0.4421], ["O", 0.7623, 0.4683, 0.0362], ["Sr", 0.9866, 0.6462, 0.8265], ["O", 0.3786, 0.8769, 0.8323], ["Sr", 0.2246, 0.6935, 0.9648], ["Sr", 0.7018, 0.8272, 0.6335], ["O", 0.1501, 0.9773, 0.8959]]}, "run_times": ["r²SCAN and HSE06 on the channel's crystal in our DFT code (4 atoms): 11 s on 16 vCPUs (Intel Xeon).", "melt and quench of the insulator on the channel with PET-MAD, 10 runs (282 atoms): 1,209 to 2,496 s each on 16 vCPUs (AMD EPYC).", "r²SCAN relaxation of the stack in our DFT code, 10 runs (372 atoms): 518 to 2,574 s each on 16 vCPUs (Intel Xeon).", "melt, quench and vibrations of the glass with PET-MAD, on its energy's gradient, 6 runs (105 atoms): 2,840 to 3,550 s each on 4 vCPUs (AMD EPYC).", "r²SCAN relaxation of the glass in our DFT code, 6 runs (105 atoms): 132 to 466 s each on 16 vCPUs (AMD EPYC).", "levels of the glass in our DFT code, once with HSE06 and twice with dielectric-dependent PBE0, 6 runs (105 atoms): 317 to 473 s each on 16 vCPUs (AMD EPYC, Intel Xeon)."]}